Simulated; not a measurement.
{"formula": "PbSnTeO6", "space_group": "P-31c", "property": "orbital make-up of the electronic states", "method": {"name": "r²SCAN, with Löwdin's projections of the states", "program": "our DFT code", "known_error": "In our tests on 61 crystals, our DFT code and VASP agreed within 0.05 eV on a centre and 1 point on a share nine times in ten, but another choice of orbitals often changes a share by 10 to 60% of itself, and typically moves a centre by 0.1 eV, or by 0.3 for an early metal's d and 0.7 for a metal's p."}, "notes": ["Our DFT code projects the states on free atoms' orbitals, made orthogonal by Löwdin's method, and our own script averages over energy, so counts and shares are approximate.", "A shell's centre is the mean energy of the middle 80% of its filled states, over all its element's atoms, and its marks are the means around their 10% and 90% points. Its count includes its share of the bonds, so a formally empty shell has one too.", "What a shell has below the lowest energy that is counted, as in the 2s bands of N, O and F, is left out, so its count can be short.", "Energies are from the valence-band top, and states are counted down to −12 eV, or −17 for Pb 6s, Sn 5s and Te 5s. A shell may have gaps between its marks, so its centre is a mean and needn't be a level. Weight in a distant band can pull a mark far out, and the centre too.", "The shares of the highest filled and the lowest empty state are means over any states that are degenerate with them. Those within 0.3 eV can differ, since a flatter band nearby can outweigh that state.", "The rest of the states lies in shells that aren't named, such as most elements' outer s, or in no orbital, as between the atoms.", "These states are calculated without spin–orbit coupling, which would split Pb 6p, Sn 5p and Te 5p.", "The remaining notes are on the crystal's structure and ground state.", "The gap in r²SCAN is typically 20 to 30% too narrow, by our tests.", "With spin–orbit coupling a gap in r²SCAN is usually too narrow, so it needn't be nearer the real one than the gap without."], "structure": {"cell": {"a": 5.348, "c": 10.741}, "sites": [["Pb", "2b", 0, 0, 0], ["Sn", "2c", "1/3", "2/3", 0.25], ["Te", "2d", "2/3", "1/3", 0.25], ["O", "12i", 0.0184, 0.3869, 0.6477]], "relaxed_in": "r²SCAN", "starting_structure": "a calculated one from the Alexandria database"}, "values": {"filled_shells": {"Pb 6s": {"electrons_per_atom": 1.9, "centre_eV": -5.3, "lower_mark_eV": -7.5, "upper_mark_eV": -0.6}, "Pb 6p": {"electrons_per_atom": 0.8, "centre_eV": -3.51, "lower_mark_eV": -6.0, "upper_mark_eV": -2.0}, "Sn 5s": {"electrons_per_atom": 0.7, "centre_eV": -6.97, "lower_mark_eV": -9.5, "upper_mark_eV": -5.7}, "Sn 5p": {"electrons_per_atom": 0.9, "centre_eV": -4.47, "lower_mark_eV": -6.3, "upper_mark_eV": -2.8}, "Te 5s": {"electrons_per_atom": 0.7, "centre_eV": -10.06, "lower_mark_eV": -10.5, "upper_mark_eV": -8.8}, "Te 5p": {"electrons_per_atom": 1.3, "centre_eV": -5.73, "lower_mark_eV": -6.5, "upper_mark_eV": -4.4}, "O 2p": {"electrons_per_atom": 5.0, "centre_eV": -3.02, "lower_mark_eV": -6.4, "upper_mark_eV": -1.3}}, "shares_within_0.3_eV_of_the_valence_band_top_percent": {"O 2p": 73, "Pb 6s": 23, "Pb 6p": 1, "the rest": 3}, "shares_within_0.3_eV_of_the_conduction_band_bottom_percent": {"O 2p": 31, "Pb 6p": 22, "Te 5s": 18, "Sn 5s": 12, "Pb 6s": 1, "the rest": 16}, "shares_of_the_highest_filled_state_percent": {"O 2p": 73, "Pb 6s": 25, "the rest": 2}, "shares_of_the_lowest_empty_state_percent": {"O 2p": 28, "Pb 6p": 24, "Te 5s": 18, "Sn 5s": 13, "the rest": 17}}, "ground_state": {"method": "r²SCAN", "program": "our DFT code", "energy_above_hull_meV_per_atom": 0, "magnetic_order": "none"}, "run_times": {"this_property": ["Our DFT code, r²SCAN single point with density of states (18 atoms, 108 k-points, 864-point k-mesh for the density of states): 31 s on 16 vCPUs (Intel Xeon)."]}}